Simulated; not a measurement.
{"formula": "HfCo8Zn3", "space_group": "P3m1", "property": "magnetic ground state among collinear orders", "method": {"name": "r²SCAN", "program": "dft", "known_error": "On metals of V to Ni other than oxides and halides in our tests, it told rightly whether a magnet has a net moment or is an antiferromagnet in 82 of 96, made strong magnets' net moments 14% too large on average, and gave moments to 13 of 22 that have no magnetic order. Its competing phases and elements may have used any of our builds. Put on one zero, their energies agreed within 0.13 meV per atom in nine of ten, but about one magnetic run in fifty ended in another state."}, "notes": ["The moments are spins alone, and a site's is that within a sphere whose radius is about 0.4 of its atom's shortest bond.", "A label such as Co1 counts that element's sites, in the structure's order.", "The values with spin–orbit coupling rest on a further run, with no atom moved and the spins started along c. All the others leave it out.", "Moments that are too large can reverse the polarisation's sign, as they do in iron.", "r²SCAN puts the magnetic metals Cr, Fe and Co too low in energy beside many of their compounds, so one that has been made can seem unstable, most of all where that element is among its competing phases.", "In our tests r²SCAN made most magnetic metals' net moments too large, a few by over half. A weak moment can be several times too large, and even a large one may not be real."], "caution": "Some of these results are doubtful; see the notes after them.", "values": {"magnetic_order": "ferromagnetic", "kind_of_order_is_decided_in_this_method": true, "net_moment_μB_per_formula_unit": 12.49, "magnetisation_T": 0.97, "site_moments_μB": {"Hf": -0.33, "Co1": 1.71, "Co2": 1.93, "Co3": 1.83, "Co4": 1.68, "Zn1": -0.05, "Zn2": -0.06, "Zn3": -0.07}, "spin_polarisation_at_fermi_level_percent": -60, "with_spin_orbit": {"sizes_of_spin_moments_μB": {"Hf": 0.32, "Co": {"from": 1.66, "to": 1.91}}, "net_spin_moment_μB_per_formula_unit": 12.3}, "without_it_on_the_same_k_points": {"sizes_of_spin_moments_μB": {"Hf": 0.32, "Co": {"from": 1.66, "to": 1.91}}, "net_spin_moment_μB_per_formula_unit": 12.32}, "list_of_orders": [{"order": "parallel spins", "energy_meV_per_magnetic_atom": 0}, {"order": "spins opposed in none of the Co2–Co4 pairs at 2.34 Å, none of the Co2–Co3 pairs at 2.38 Å, none of the Co1–Co3 pairs at 2.39 Å and all of the Co1–Co4 pairs at 2.41 Å", "energy_meV_per_magnetic_atom": 35}, {"order": "spins opposed in none of the Co2–Co4 pairs at 2.34 Å, none of the Co2–Co3 pairs at 2.38 Å, all of the Co1–Co3 pairs at 2.39 Å and none of the Co1–Co4 pairs at 2.41 Å", "energy_meV_per_magnetic_atom": 48}]}, "structure": {"cell": {"a": 4.738, "c": 7.703}, "sites": [["Hf", "1a", 0, 0, 0], ["Co", "1b", "1/3", "2/3", 0.067], ["Co", "1b", "1/3", "2/3", 0.5698], ["Co", "3d", 0.1636, 0.8364, 0.3192], ["Co", "3d", 0.5046, 0.4954, 0.8121], ["Zn", "1a", 0, 0, 0.6205], ["Zn", "1c", "2/3", "1/3", 0.1384], ["Zn", "1c", "2/3", "1/3", 0.5059]], "relaxed_in": "r²SCAN", "starting_structure": "a calculated one from the Alexandria database"}, "ground_state": {"method": "r²SCAN", "program": "dft", "energy_above_hull_meV_per_atom": 83}, "notes_on_the_results": {"notes": ["By their coarse meshes of k-points, the list's energies can be several meV off.", "The polarisation is averaged over about 0.1 eV, and is negative since it favours the minority spin.", "The opposed moments on Hf are too small to count in the order's name, and over 0.5 μB they would make it ferrimagnetic.", "This is the lowest state found from 20 collinear starts. The list's distances and energies, per Co, are from rougher runs with fewer k-points, on the structure relaxed from parallel spins. With the two compared states relaxed and with the full k-points, the best other state lies 28 meV per Co higher. The list leaves out further states, from +63 up."]}}